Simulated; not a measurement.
{"formula": "BaO", "space_group": "P6_3/mmc", "property": "shifts of the vibrations at Γ with pressure", "method": {"name": "harmonic modes at Γ, from force constants by perturbation theory in r²SCAN, in cells with 2% less and more volume, with the shape and atoms relaxed", "program": "The DFT code, with our own scripts for the modes and their slopes", "known_error": "In our tests on 14 insulators without moments, half of 62 measured slopes, all under 10 cm⁻¹ per GPa, were met within 0.4, and nine in ten within 1.1."}, "notes": ["A Grüneisen parameter is −d ln ν/d ln V, and a slope is that times the frequency over the bulk modulus, both at zero pressure and 0 K.", "In our tests, two codes' Grüneisen parameters differed by up to 0.15 for lines above 170 cm⁻¹, and mostly by up to 0.4 for those from 90 to 150, and none under 90 was compared. For a line near 90 cm⁻¹ that pressure softens fast, they were −5.9 and −4.4.", "Polar modes are taken at their transverse frequencies.", "The remaining notes are on the crystal's structure and ground state.", "A real form can lie above another if it is made at high pressure or temperature. DFT can also misrank two forms, as r²SCAN puts rutile above anatase, and hcp Co above bcc.", "The gap in r²SCAN is typically 20 to 30% too narrow, by our tests."], "structure": {"cell": {"a": 3.787, "c": 6.616}, "sites": [["Ba", "2c", "1/3", "2/3", 0.25], ["O", "2a", 0, 0, 0]], "relaxed_in": "r²SCAN", "starting_structure": "a calculated one from the Materials Project"}, "values": {"highest_mode_slope_cm-1_per_GPa": 6.4, "highest_mode_gruneisen_parameter": 1.1, "least_gruneisen_parameter_of_modes_from_50_cm-1": 0.99, "modes": [{"frequency_cm-1": 79, "symmetry": "E2g", "allowed_in": "Raman", "gruneisen_parameter": 2.3, "slope_cm-1_per_GPa": 2.4, "kinetic_energy_and_motion": "Ba 100%"}, {"frequency_cm-1": 144, "symmetry": "A2u", "allowed_in": "infrared", "gruneisen_parameter": 4.7, "slope_cm-1_per_GPa": 9.2, "kinetic_energy_and_motion": "O 90%; stretches Ba–O"}, {"frequency_cm-1": 158, "symmetry": "E2u", "allowed_in": "neither Raman nor infrared", "gruneisen_parameter": 3.8, "slope_cm-1_per_GPa": 8.1, "kinetic_energy_and_motion": "O 100%; stretches Ba–O"}, {"frequency_cm-1": 171, "symmetry": "B1g", "allowed_in": "neither Raman nor infrared", "gruneisen_parameter": 0.99, "slope_cm-1_per_GPa": 2.3, "kinetic_energy_and_motion": "Ba 100%"}, {"frequency_cm-1": 206, "symmetry": "E1u", "allowed_in": "infrared", "gruneisen_parameter": 2.77, "slope_cm-1_per_GPa": 7.7, "kinetic_energy_and_motion": "O 90%; stretches Ba–O"}, {"frequency_cm-1": 432, "symmetry": "B2u", "allowed_in": "neither Raman nor infrared", "gruneisen_parameter": 1.1, "slope_cm-1_per_GPa": 6.4, "kinetic_energy_and_motion": "O 100%; stretches Ba–O"}], "bulk_modulus_GPa": 74, "percent_change_of_axes_for_1_percent_of_volume": {"a": 0.36, "c": 0.28}}, "measured": ["Measured on BaO (Fm-3m): bulk modulus 75.4 GPa.", "Measured on BaO (Fm-3m): bulk modulus 70.7 GPa (298 K, adiabatic).", "Measured on BaO (halite, Fm-3m): bulk modulus 66.2 GPa (isothermal)."], "ground_state": {"method": "r²SCAN", "program": "dft", "energy_above_hull_meV_per_atom": 15, "magnetic_order": "none"}, "notes_on_the_results": {"notes": ["A separate calculation of its harmonic spectrum, by frozen waves, found no imaginary mode at its own wavevectors.", "The remaining notes are on the crystal's structure and ground state.", "The crystal lies 15 meV per atom above another structure of this formula, a measured one (COD 9008599) in space group Fm-3m."]}, "run_times": {"this_property": ["r²SCAN relaxation in a fixed cell, 5 runs (4 atoms, 600 k-points, 1 step): 8 s each on 4 vCPUs (AMD EPYC), summing to 40 s.", "r²SCAN DFPT Γ-point phonons with their ground state, 3 runs (4 atoms, 196 k-points): 11 to 12 s each on 4 vCPUs (AMD EPYC), summing to 35 s.", "Together these used 5.0 vCPU-minutes."]}}